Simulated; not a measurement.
{"formula": "K3La2CeO6", "space_group": "C2/m", "property": "electric field gradients and quadrupole couplings", "method": {"name": "r²SCAN+U (U = 1 eV on Ce)", "program": "dft", "known_error": "In our tests on 74 crystals, none a known magnet or with a U, 83 quadrupole couplings lay typically 10% from the measured ones, but small ones can be far off, and in four salts with nearly degenerate d orbitals Fe's Mössbauer splittings were mostly 1.6 to 3 times too large."}, "notes": ["The gradients are for atoms at rest. Vzz is the tensor's principal value of largest size. A coupling is the size of eQVzz/h, for the isotope's tabulated quadrupole moment Q (Stone, IAEA, INDC(NDS)-0833, 2021). A site's number counts its element's sites in the structure's order.", "Spin–orbit coupling is left out, which can move the gradients at and beside Ce. In our tests it moved some heavy elements' by next to nothing, and Bi's in Bi₂Se₃ by over half.", "The gradients are those of the magnetic state, whose order, uneven filling of the orbitals or slight distortion can give a site a gradient or an asymmetry that the structure's symmetry forbids. Where it makes a site's atoms differ, the largest is given. An NQR line leaves out the hyperfine field of that order, which would split it.", "The remaining notes are on the crystal's structure and ground state.", "In our tests on UO₂, CeO₂ and CeF₃, the gap in r²SCAN+U was about 1 to 3 eV too narrow (against the measured gaps in Chen and Kaltsoyannis, J. Phys. Chem. C 126, 11426, 2022; Lukens et al., Chemical Science, 2023; and Itoh et al., Journal of Luminescence, 2009).", "r²SCAN+U can choose the wrong magnetic order, or give one to a crystal that really has none."], "caution": "The crystal's structure or ground state is in some doubt; see the notes after the results.", "structure": {"cell": {"a": 6.404, "b": 11.092, "c": 6.572, "beta": 108.95}, "sites": [["K", "2a", 0, 0, 0], ["K", "4g", 0, 0.3346, 0], ["La", "4h", 0, 0.1667, 0.5], ["Ce", "2d", 0, 0.5, 0.5], ["O", "4i", 0.2344, 0, 0.6927], ["O", "8j", 0.2292, 0.3351, 0.693]], "relaxed_in": "r²SCAN+U (U = 1 eV on Ce)", "starting_structure": "a calculated one from the Alexandria database"}, "values": {"sites": {"K1": {"Vzz_1e21_V_per_m2": -2.22, "asymmetry": 0.0, "isotope": "39K", "quadrupole_coupling_size_MHz": 3.23, "highest_NQR_line_MHz": 1.61}, "K2": {"Vzz_1e21_V_per_m2": -2.19, "asymmetry": 0.01, "isotope": "39K", "quadrupole_coupling_size_MHz": 3.2, "highest_NQR_line_MHz": 1.6}, "La": {"Vzz_1e21_V_per_m2": 18.6, "asymmetry": 0.0, "Vzz_axis": "at 61° to its shortest bond (to O)", "isotope": "139La", "quadrupole_coupling_size_MHz": 92.8, "highest_NQR_line_MHz": 19.9}, "Ce": {"Vzz_1e21_V_per_m2": null}, "O1": {"Vzz_1e21_V_per_m2": 1.03, "asymmetry": 0.09, "isotope": "17O", "quadrupole_coupling_size_MHz": 0.64, "highest_NQR_line_MHz": 0.192}, "O2": {"Vzz_1e21_V_per_m2": 1.07, "asymmetry": 0.1, "isotope": "17O", "quadrupole_coupling_size_MHz": 0.661, "highest_NQR_line_MHz": 0.198}}}, "ground_state": {"method": "r²SCAN+U", "program": "dft", "energy_above_hull_meV_per_atom": 0, "magnetic_order": "ferromagnetic", "kind_of_order_is_decided_in_this_method": false}, "notes_on_the_results": {"notes": ["In 10²¹ V/m², Vzz comes out as +15.5 (asymmetry 0.01) at Ce. That isn't given as a value, since the f shell may be partly filled, and this calculation can't be relied on for which of its orbitals are filled.", "The remaining notes are on the crystal's structure and ground state.", "The magnetic order is undecided, since the lowest states are too close to rank with confidence.", "The electrons with a U may settle in several states, and this is the lowest that a search found in this cell."]}, "run_times": {"this_property": ["r²SCAN+U single point with electric field gradients (12 atoms, 192 k-points, spin-polarised): 27 s on 16 vCPUs (Intel Xeon)."]}}